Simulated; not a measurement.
{"formula": "ScVO2(SeO3)2", "space_group": "P2_1/c", "property": "point defect", "of": {"defect": "Mo on V's site"}, "method": {"name": "DD-RSH-CAM supercell at one k-point, with the atoms held where r²SCAN left them after a search in PBEsol, and corrected for its size", "program": "VASP 6.6.1, with our DFT code for the band gap and the permittivities, and pydefect 0.10.1 for the correction", "known_error": "Seventeen donors' levels were 0.19 eV from measured ones on average, but the six deeper than 0.1 eV were 0.4 off and the worst 1.7."}, "notes": ["Charges from +1 to −1 were calculated, in a supercell of 96 atoms whose images lie 9.2 Å apart. There, at one mean-value k-point, away from Γ, VASP relaxed eleven defect structures with PBEsol, and then, with r²SCAN, the best at each charge that the defect held. A relaxation stops, often at its first step in the second functional, once it is predicted to gain under 4 meV more in the first or 8 meV in the second, and that gain is counted. One that runs out of steps may have up to 50 meV left. The size correction (after Kumagai and Oba) uses a static permittivity of 7.0 to 10.4 by axis.", "Where Mo has a partly filled d or f shell, its levels are less sure, since its structures and spins come from semilocal functionals, and a hybrid too can misplace such a shell.", "Only the nearest neighbours are listed, so longer bonds may be left out.", "The remaining notes are on the crystal's structure and ground state.", "A real form can lie above another if it is made at high pressure or temperature. DFT can also misrank two forms, as r²SCAN puts rutile above anatase, and hcp Co above bcc.", "In our tests on thirteen oxides of pentavalent V, the gap in r²SCAN was from 13% narrower than the measured one to 30% wider, and more often wider."], "caution": "Some of these results are doubtful; see the notes after them.", "structure": {"cell": {"a": 6.621, "b": 15.919, "c": 6.683, "beta": 92.87}, "sites": [["Sc", "4e", 0.0584, 0.1983, 0.3555], ["V", "4e", 0.3314, 0.0166, 0.3152], ["Se", "4e", 0.0417, 0.1049, 0.851], ["Se", "4e", 0.4338, 0.684, 0.9731], ["O", "4e", 0.0247, 0.1766, 0.0361], ["O", "4e", 0.07, 0.1818, 0.6776], ["O", "4e", 0.1205, 0.0688, 0.3676], ["O", "4e", 0.2088, 0.5809, 0.6926], ["O", "4e", 0.2511, 0.6836, 0.1374], ["O", "4e", 0.37, 0.2177, 0.3828], ["O", "4e", 0.4242, 0.0618, 0.1301], ["O", "4e", 0.4956, 0.5723, 0.9694]], "relaxed_in": "r²SCAN", "starting_structure": "a measured one from the Crystallography Open Database"}, "values": {"host_band_gap_eV": 5.75, "stable_charges": [1, 0], "transition_levels": [{"charges": "+1/0", "above_valence_band_eV": 3.09, "below_conduction_band_eV": 2.66}]}, "ground_state": {"method": "r²SCAN", "program": "our DFT code", "energy_above_hull_meV_per_atom": 7, "magnetic_order": "none"}, "notes_on_the_results": {"notes": ["VASP then ran DD-RSH-CAM on three of the defect's structures and on the perfect cell, with the atoms held. Those are the states that were stable in r²SCAN or might become so, with any other spin that lay lowest in PBEsol but that neither of the two could hold, and the hybrid hasn't tested any other charge. The valence-band top is the perfect cell's highest level, moved by r²SCAN's step from its k-point to the true top, and the gap of 5.7 eV is DD-RSH-CAM's by our DFT code. DD-RSH-CAM's share of exact exchange falls from 100% at short range to 28% at long range, which is the inverse of the crystal's electronic permittivity, and is half way between at 0.4 Å. Where a band edge is made of d levels whose shell isn't full, DD-RSH-CAM's gap can be far too wide: by 1 to 3 eV in the monoxides from MnO to NiO (Liu et al., 2020, J. Phys.: Condens. Matter 32, 015502). In our tests it is 0.7 eV too wide in TiO₂, whose shell is empty, and in LiCoO₂, whose cobalt has no moment, it is 6.5 eV where HSE06 gives 4.2.", "As the Fermi level rises through the gap, the defect's charge goes from +1 to 0. (+1/0) lies 3.09 eV above the valence-band top and 2.66 eV below the conduction-band bottom. No negative state was found to be stable in the gap (though the crossing (0/−1) lies only 0.06 eV inside the conduction band).", "Counting from the valence-band top, the study from r²SCAN's energies, in HSE06's gap of 4.0 eV, has (+1/0) at 2.54 eV; (0/−1) at 3.79 eV. That puts (+1/0) 1.42 eV and (0/−1) 0.17 eV below HSE06's conduction-band bottom.", "At a charge of +1, it has 4 O at 1.67 to 2.02 Å, where V had 4 O at 1.58 to 2.00 Å. At a charge of 0, with one unpaired electron and 72% of the atoms' spin on one Mo, it has 3 O at 1.68 to 1.99 Å, where V had 3 O at 1.58 to 1.92 Å.", "At a charge of −1, DD-RSH-CAM leaves a force of 2.0 eV/Å, net of any in the perfect cell, on an atom of a localised state that misses being stable by 0.06 eV, so that state might gain up to some tenths of an eV by relaxing.", "The remaining notes are on the crystal's structure and ground state.", "The crystal lies 7 meV per atom above another structure of this formula, a measured one (COD 4336278) in space group P2_1/c too but with its atoms arranged differently."]}, "run_times": {"this_property": ["Our DFT code, r²SCAN DFPT permittivity and Born charges with their ground state (48 atoms, 24 k-points, further k-points of its own for the field's response): 56 s on 16 vCPUs (AMD EPYC).", "Our DFT code, RPA@r²SCAN dielectric matrix at one q-point with its ground state (48 atoms, 2 k-points, 2,935 empty bands, 100 eV screening cutoff): 4.7 min on 16 vCPUs (AMD EPYC).", "Our DFT code, DD-RSH-CAM single point (48 atoms, 16 k-points): 8.1 min on 32 vCPUs (AMD EPYC).", "Our DFT code, DD-RSH-CAM's screened stand-in single point with band energies (48 atoms, 16 k-points, bands at 1 k-point): 9.7 min on 32 vCPUs (AMD EPYC).", "Our DFT code, r²SCAN single point (48 atoms, 16 k-points): 14 s on 16 vCPUs (AMD EPYC).", "Our DFT code, HSE06 single point with band energies (48 atoms, 16 k-points, bands at 1 k-point): 7.8 min on 32 vCPUs (AMD EPYC).", "Our DFT code, r²SCAN single point with band energies (48 atoms, 30 k-points, bands at 4 k-points): 20 s on 16 vCPUs (AMD EPYC).", "Our DFT code, r²SCAN DFPT Γ-point phonons, permittivity and Born charges with their ground state (48 atoms, 24 k-points, further k-points of its own for the field's response): 5.2 min on 16 vCPUs (AMD EPYC).", "pydefect, finite-size charge corrections, 12 runs: 2 to 4 s each on 4 vCPUs, summing to 40 s.", "Its runs, timed or not, include those on the perfect crystal, and the semilocal search for the defect's structures."]}}